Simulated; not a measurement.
{"formula": "NiBO3", "space_group": "R-3c", "property": "electric field gradients and quadrupole couplings", "method": {"name": "r²SCAN+U (U = 2.4 eV on Ni)", "program": "our DFT code", "known_error": "In our tests on 74 crystals, none a known magnet or with a U, 83 quadrupole couplings lay typically 10% from the measured ones, but small ones can be far off, and in four salts with nearly degenerate d orbitals Fe's Mössbauer splittings were mostly 1.6 to 3 times too large."}, "notes": ["The gradients are for atoms at rest. Vzz is the tensor's principal value of largest size. A coupling is the size of eQVzz/h, for the isotope's tabulated quadrupole moment Q (Stone, IAEA, INDC(NDS)-0833, 2021).", "The gradient at Ni is less sure than the known error says. In our repeats of gradients over 0.3 × 10²¹ V/m² that passed our other checks, our DFT code's and VASP's sizes differed by over a quarter at 17 of 48 sites of Ni and 12 of 44 of Ir, against 4% of all others.", "The gradients are those of the magnetic state, whose order, uneven filling of the orbitals or slight distortion can give a site a gradient or an asymmetry that the structure's symmetry forbids. Where it makes a site's atoms differ, the largest is given. An NQR line leaves out the hyperfine field of that order, which would split it.", "The remaining notes are on the crystal's structure and ground state.", "r²SCAN+U can choose the wrong magnetic order, or give one to a crystal that really has none."], "caution": "Some of these results are doubtful; see the notes after them.", "structure": {"cell": {"a": 4.531, "c": 14.175}, "sites": [["Ni", "6b", 0, 0, 0], ["B", "6a", 0, 0, 0.25], ["O", "18e", 0.3028, 0, 0.25]], "relaxed_in": "r²SCAN+U (U = 2.4 eV on Ni)", "starting_structure": "a calculated one from the Open Quantum Materials Database"}, "values": {"sites": {"Ni": {"Vzz_1e21_V_per_m2": -0.51, "asymmetry": 0.0, "isotope": "61Ni", "quadrupole_coupling_size_MHz": 1.99, "highest_NQR_line_MHz": 0.995}, "B": {"Vzz_1e21_V_per_m2": 2.76, "asymmetry": 0.0, "Vzz_axis": "along c", "isotope": "11B", "quadrupole_coupling_size_MHz": 2.71, "highest_NQR_line_MHz": 1.36}, "O": {"Vzz_1e21_V_per_m2": -10.4, "asymmetry": 0.45, "isotope": "17O", "quadrupole_coupling_size_MHz": 6.42, "highest_NQR_line_MHz": 1.85}}}, "ground_state": {"method": "r²SCAN+U", "program": "our DFT code", "energy_above_hull_meV_per_atom": 80, "magnetic_order": "ferromagnetic"}, "notes_on_the_results": {"notes": ["By Löwdin's projections, B's p orbital along the axis of Vzz holds 0.51 electrons, and the two across it 0.64 each on average. These counts move charge from anions to cations, so they compare only between sites with like neighbours, and to about 0.03 electron. In our tests an imbalance of under 0.2 electron followed the gradient poorly.", "At Ni and O, a coarser mesh of k-points may change the gradient by up to a quarter, or by 0.04 × 10²¹ V/m² where it is small.", "The remaining notes are on the crystal's structure and ground state.", "The electrons with a U may settle in several states, and this is the lowest that a search found in this cell.", "The crystal comes out as a metal with its U, which suits insulators: a U favours moments, and an order of charges or orbitals that would open a gap can be missed."]}, "run_times": {"this_property": ["Our DFT code, r²SCAN+U single point with electric field gradients, 2 runs (10 atoms, spin-polarised): 44 s (2,560 k-points) and 51 s (5,488 k-points) on 16 vCPUs (AMD EPYC).", "Our DFT code, r²SCAN+U single point (10 atoms, 1,600 k-points, spin-polarised): 24 s on 16 vCPUs (AMD EPYC).", "Together these used 32 vCPU-minutes."]}}